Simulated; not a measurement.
{"formula": "Sr2TiO4", "space_group": "I4/mmm", "property": "relaxed structure and ground state", "method": {"name": "optB88-vdW", "program": "VASP 6.6.1", "in_general": "The crystal is relaxed with density functional theory in VASP, a plane-wave PAW code, using optB88-vdW, a nonlocal van der Waals functional, with spin. DFT starts from a learned potential's guess (PET-MAD or PET-OMat) where that lies near the starting structure, and from the starting structure too where the guess goes far. A few collinear magnetic orders are tried wherever a moment survives, and the relaxation keeps the starting symmetry unless such an order lowers it. All this is at 0 K, for perfectly ordered crystals, without zero-point energy, spin–orbit coupling or a Hubbard U. VASP gives the energies, forces and stresses, and our own optimiser moves the atoms and the cell, with the stress corrected for the finite cutoff."}, "structure": {"cell": {"a": 3.898, "c": 12.623}, "sites": [["Sr", "4e", 0, 0, 0.3545], ["Ti", "2a", 0, 0, 0], ["O", "4c", 0, 0.5, 0], ["O", "4e", 0, 0, 0.1585]], "relaxed_in": "optB88-vdW", "starting_structure": "a measured one from the Crystallography Open Database", "before_relaxation": {"space_group": "I4/mmm", "cell": {"a": 3.884, "c": 12.6}, "sites": [["Sr", "4e", 0, 0, 0.355], ["Ti", "2a", 0, 0, 0], ["O", "4c", 0, 0.5, 0], ["O", "4e", 0, 0, 0.152]]}}, "values": {"volume_Å3_per_atom": 13.7, "density_g_per_cm3": 4.97, "formation_energy_eV_per_atom": -3.385, "band_gap_eV": 2.02, "least_direct_gap_eV": 2.17, "magnetic_order": "none"}, "measured": ["Measured at an unlisted temperature: a = 3.884 Å and c = 12.600 Å (Miwa et al., Journal of the European Ceramic Society, 2007; COD 1517788). The relaxed volume is 0.9% larger. In the measured cell, the relaxed fractional coordinates put every atom within 0.09 Å of its measured place."], "notes_on_the_results": {"notes": ["Relaxed Sr₂TiO₄: space group I4/mmm, 7 atoms in the primitive cell, 13.70 Å³ per atom, 4.97 g/cm³", "Neighbours: Sr has 9 O (1 at 2.47, 4 at 2.68 and 4 at 2.76 Å). Ti has 6 O (4 at 1.95 and 2 at 2.00 Å) [TiO₆ octahedron]. O1 has 2 Ti at 1.95 Å (180° apart) and 4 Sr at 2.68 Å. O2 has 1 Ti at 2.00 Å and 5 Sr (1 at 2.47 and 4 at 2.76 Å). The shortest Sr–Ti distance is 3.31 Å, Sr–Sr 3.67 Å and Ti–Ti 3.90 Å.", "Formation energy: −3.385 eV per atom, from fcc Sr (space group Fm-3m), hcp Ti (space group P6_3/mmc) and O₂ molecules.", "Magnetism: no moments survive from a start with parallel spins.", "Band gap (optB88-vdW): 2.02 eV, indirect, from the zone-boundary point k = (0.5, 0.5, 0) to Γ. The least direct gap is 2.17 eV, at Γ. Here k is in the reciprocal axes of the conventional cell."]}, "run_times": {"this_calculation": ["VASP, optB88-vdW single point, 2 runs (7 atoms): 34 s (75 k-points, spin-polarised, light settings) and 47 s (243 k-points) on 16 vCPUs.", "The learned potential PET-OMat, finite-difference Hessian to precondition DFT's relaxation (7 atoms): 13 s on 4 vCPUs (AMD EPYC).", "VASP, optB88-vdW relaxation (7 atoms, 75 k-points, 3 steps): 48 s on 16 vCPUs (AMD EPYC).", "VASP, optB88-vdW single point with band energies (7 atoms, 100 k-points, bands at 75 k-points): 53 s on 16 vCPUs (AMD EPYC).", "Together these used 49 vCPU-minutes."]}}